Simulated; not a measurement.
{"reaction": "[Sb(OH)₄(H₂O)₂]⁺ + 2 H⁺ + 2 e⁻ ⇌ [Sb(OH)₂(H₂O)₂]⁺ + 2 H₂O", "what": "Reduction of Sb(V) with only water's ligands, at a net charge of +1, to Sb(III), with a proton for each electron", "about": "An equilibrium in water at 25 °C and infinite dilution, of the sort that decides what wet etches, cleans and polishes dissolve and keep in solution. A complex here has one central atom, and is given in its lowest form found, with whatever number of bound waters that has. Ions and ligands are crossed to fill series, so many of these species would really precipitate, polymerise or react further, or form too slowly to be seen, and none of that is considered.", "series": ["Reduction of M(V) with only water's ligands, at a net charge of +1, to M(III), with a proton for each electron", "Reduction of Sb(V) with only water's ligands, at a net charge of q, to Sb(III), with a proton for each electron"], "method": {"solvent": "There are two models of the water, both inside a continuum. The fuller one gives each solute 12 explicit outer waters, beyond any that are bound to its centre. The other has no outer waters. The continuum has no hydrogen bonds, and hydrates small or highly charged ions too weakly, so without outer waters a reaction that neutralises charge is often too favourable by many powers of ten.", "structures": "The learned potential OrbMol-v2, with a cheap continuum and corrections from DFT, searched the number of bound waters, the donors, the protons' places, the shape and the conformation. The lowest forms were then relaxed in B3LYP-D4 by PySCF, in C-PCM water with SMD's radii, with def2-SVP on H to F, def2-TZVP on heavier atoms (less the main groups' f functions), and diffuse functions on N, chalcogens and halogens. They were ranked by their free energy in ωB97M-V, the main method, less 8 kJ/mol for each bound water, which is our estimate of its gain from outer waters. The lowest was given outer waters, as were any close second and any likely form with one or two more bound waters, which may last only among outer ones. The lowest of those was then taken, by that method and the potential's vibrations, or by DFT's own where those were in doubt. It's used in every method. The model with no outer waters uses the form from which that cluster was begun, which needn't be its own lowest. Except under its clusters, a species is described below as it is with no outer waters.", "outer_waters": "The learned potential searched about 250 arrangements of the outer waters on that form, and B3LYP-D4 relaxed the whole of the likeliest cluster in which the solute keeps its protons and ligands. Its vibrations are from one-sided differences of DFT's forces, less the potential's estimate of their anharmonic error. A solute X has the chemical potential of X(H₂O)₁₂, less that of (H₂O)₁₂ at a twelfth of the liquid's concentration. One minimum so stands for the liquid's many arrangements. Bound waters may come off as it relaxes, which leaves more than 12 outer ones, and those further ones are subtracted at water's own chemical potential. The solute's conformation isn't searched again among the waters, so it may keep an inner hydrogen bond that they would really open. A free ligand, or an ion with only water's ligands, usually has the mean of two or three independent searches. Any CCSD(T) value with outer waters is ωB97M-V's, plus what CCSD(T) changes in the reaction without them, in which each proton is for this counted as H₃O⁺ less H₂O. There is none if a species has another form among the waters.", "free_energies": "All methods share the terms for nuclear motion: a rigid rotor with B3LYP-D4's unscaled harmonic vibrations, from differences of its forces, with Grimme's free-rotor entropy for modes under about 100 cm⁻¹. Small imaginary wavenumbers, which waters' nearly free turns often give, count as real. The terms include the spin's multiplicity and the symmetry number, which for a complex and its clusters is that of its donors on the nearest ideal polyhedron, halved if it's chiral and its ligand isn't. A linear complex has the whole molecule's, if that is larger. Other forms, conformers and orbital degeneracy aren't counted. Solutes are at 1 mol/L, and water is the pure liquid.", "energies": "Final energies are single points by PySCF, in the def2-TZVPD basis with density fitting, in SMD's continuum of water at 25 °C, with SMD18's radii for Br and I and at least 2 Å for each metal. Elements past Kr have def2's scalar-relativistic core potentials, and there is no other relativity, no spin–orbit coupling and no counterpoise correction. The second continuum is C-PCM, with 1.2 times the van der Waals radii (1.32 Å for H, and at least 2.4 Å for metals) and no surface tensions. The values in a vacuum are on the same structures. There most ions with two or more negative charges don't bind their last electrons, which only the basis holds in. CCSD(T) is a composite estimate of its basis limit in a vacuum, with ωB97M-V's solvation energy added: Hartree–Fock in quadruple zeta, MP2's correlation extrapolated from triple and quadruple zeta (both by PySCF), and Psi4's DLPNO-CCSD(T) less its local MP2 in triple zeta, with its normal cut-offs, but for a tight one on pairs and looser ones on triples. The bases are jun-cc-pV(n+d)Z for H, B to F and Al to Cl, cc-pwCVnZ for the d block, and aug-cc-pwCVnZ less its highest diffuse shell for the heavier p block, with core potentials from Cu on. The d block's outer cores and the heavier p block's d shells are correlated, and other cores are frozen. On 14 small reactions of ours, the local approximation was 0.014 eV (0.6% of their mean size) from canonical CCSD(T) on average, and at most 0.04 eV (3%), and bound every complex a little too weakly.", "water": "With outer waters, a water molecule's chemical potential is the step from (H₂O)₁₂ to (H₂O)₁₃, by the means of about 16 searches of each. Without them, it's that of one molecule in the continuum, at 55.34 mol/L.", "electrons": "The electron is at the standard hydrogen electrode, with H₂ gas at 1 bar calculated in the same method.", "properties": "Charges, spins and Wiberg's bond orders are of ωB97M-V's orbitals in SMD, in intrinsic atomic orbitals that are built on the free atoms' Hartree–Fock orbitals. The frontier levels are that calculation's too, where the lowest empty one is often a diffuse state, and the dipole is about the centre of mass.", "tests": "Of 464 species that were searched again with twice the starts, 13 came out over 14 kJ/mol lower with outer waters, which is 2.5 powers of ten in a constant, and 13 as much higher. The largest fall was 25 kJ/mol. Of 925 searches of outer waters on ions that had several, 1 ended over 25 kJ/mol above their middle one, or the lower of two. Such a stray is left out, but wouldn't be noticed in a complex with a ligand, which nearly always has only one. In 189 reactions with no outer waters, ωB97M-V/def2-QZVPPD was 2.9 kJ/mol from the main method on average (4.2% of their free energies' mean size). In 189 reactions with no outer waters, ωB97M-V by Psi4 was 0.9 kJ/mol from the main method on average (1.3% of their free energies' mean size).", "runs": "The runs below include those on rival forms, whose warnings needn't apply to the forms that are used."}, "results": [{"model": "with 12 outer waters", "equation": "[Sb(OH)₄(H₂O)₂]⁺ + 2 H⁺ + 2 e⁻ ⇌ [Sb(OH)₂(H₂O)₂]⁺ + 2 H₂O", "known_error": "Against 76 potentials that were measured, or follow from measured constants, ωB97M-V's values with 12 outer waters were 0.20 V off on average (34% of their mean size), with a mean error of +0.12. The other methods' average misses were: PBE0-D3(BJ) 0.19, r²SCAN-D4 0.31, CCSD(T) 0.08 (on 12). Between like-charged cases that differ only in the ion or the ligand, the 104 changes were off by 35% of their measured mean size, and 96% of the 83 of 0.2 V or more had the right sign. Within one oxidation state, the 46 changes were off by 14% of their measured mean size, and 100% of the 35 of 0.2 V or more had the right sign. The check of ωB97M-V, whose marks were 0.3 V, 50% and 85%, was passed. For the 6 with this case's charges, the mean error was +0.16, with a standard deviation of 0.28. For the 2 with this ion, the mean error was +0.01. For the 47 with only water's ligands, the mean error was +0.14, with a standard deviation of 0.27.", "scatter": "Independent searches of one solute's outer waters scatter by about 6 kJ/mol, which here is a standard deviation of about 0.03 in the value.", "standard potential against the hydrogen electrode, in V": {"ωB97M-V": 0.64, "PBE0-D3(BJ)": 0.71, "r²SCAN-D4": 0.54, "CCSD(T)": 0.59}, "agreement": "The 4 methods agree in sign, and span 0.17, or 27% of ωB97M-V's value. They share the structures and the model of the water, whose errors aren't in that spread."}, {"model": "with no outer waters", "equation": "[Sb(OH)₄(H₂O)₂]⁺ + 2 H⁺ + 2 e⁻ ⇌ [Sb(OH)₂(H₂O)₂]⁺ + 2 H₂O", "known_error": "Against 76 potentials that were measured, or follow from measured constants, ωB97M-V's values with no outer waters were 0.47 V off on average (83% of their mean size), with a mean error of +0.43. The other methods' average misses were: PBE0-D3(BJ) 0.36, r²SCAN-D4 0.27, LC-ωPBE-D3(BJ) 0.44, CCSD(T) 0.29 (on 12). Between like-charged cases that differ only in the ion or the ligand, the 104 changes were off by 29% of their measured mean size, and 99% of the 83 of 0.2 V or more had the right sign. Within one oxidation state, the 46 changes were off by 18% of their measured mean size, and 100% of the 35 of 0.2 V or more had the right sign. The check of ωB97M-V, whose marks were 0.3 V, 50% and 85%, was missed. For the 6 with this case's charges, the mean error was +0.26, with a standard deviation of 0.21. For the 2 with this ion, the mean error was +0.18. For the 47 with only water's ligands, the mean error was +0.43, with a standard deviation of 0.37.", "standard potential against the hydrogen electrode, in V": {"ωB97M-V": 0.86, "PBE0-D3(BJ)": 0.88, "r²SCAN-D4": 0.72, "LC-ωPBE-D3(BJ)": 0.78, "CCSD(T)": 0.82}, "agreement": "The 5 methods agree in sign, and span 0.16, or 19% of ωB97M-V's value. They share the structures and the model of the water, whose errors aren't in that spread.", "in_another_continuum": {"ωB97M-V in C-PCM": 0.82}}], "change_per_unit_of_pH_V": -0.059, "free_energy's_parts_kJ_per_mol, with H₂ as the reductant": {"ωB97M-V energy in a vacuum": -139.8, "ωB97M-V SMD solvation": -13.4, "B3LYP-D4 nuclear motion, with spin and symmetry": -12.9, "total with no outer waters": -166.2, "ωB97M-V change to the model with outer waters": 43.1, "total with 12 outer waters": -123.0}, "species": [{"species": "[Sb(OH)₄(H₂O)₂]⁺", "spin": "singlet", "coordination_number": 6, "shape": "distorted octahedral", "opposite_each_other": ["H₂O and OH", "H₂O and OH", "OH and OH"], "bonds_to_the_centre": [{"donor": "OH", "B3LYP-D4_lengths_Å": [1.958, 1.961, 1.965, 1.967], "ωB97M-V_bond_orders": [0.68, 0.68, 0.67, 0.67]}, {"donor": "H₂O", "B3LYP-D4_lengths_Å": [2.203, 2.239], "ωB97M-V_bond_orders": [0.32, 0.3]}], "ωB97M-V_charges_e": {"Sb": 2.44, "OH, on average": -0.47, "H₂O, on average": 0.23}, "most_positive_proton": {"on": "O", "ωB97M-V_charge_e": 0.458, "B3LYP-D4_bond_length_Å": 0.976}, "ωB97M-V_levels_eV": {"highest filled": -11.844, "lowest empty": -0.411}, "ωB97M-V_dipole_D": 11.77, "ωB97M-V_SMD_solvation_energy_kJ_per_mol": -392.1, "CCSD_T1_diagnostic": 0.0139, "B3LYP-D4_zero_point_energy_kJ_per_mol": 271.0, "symmetry_number": 2, "searched": {"relaxations by the learned potential": 264, "constitutions ranked by DFT": 7, "forms that DFT began to relax": 6}, "B3LYP-D4_harmonic_wavenumbers_cm⁻¹": "42i 92 127 134 145 148 160 175 201 210 212 215 224 238 249 317 344 556 569 597 602 613 627 759 778 965 975 995 1005 1572 1576 3686 3689 3735 3739 3750 3753 3761 3764", "B3LYP-D4_atoms_Å": "Sb 0.000 0.000 0.000; O 0.798 0.055 1.797; O -0.756 -0.813 -1.617; O 1.504 0.780 -0.982; O 1.040 -1.942 0.014; O -1.651 -1.099 1.038; O -1.083 1.638 0.069; H 0.489 0.852 2.264; H -1.526 -0.298 -1.916; H 2.152 1.168 -0.368; H 1.261 -2.281 0.902; H 0.572 -2.659 -0.454; H -1.398 -1.464 1.907; H -2.023 -1.836 0.518; H -1.935 1.492 0.517", "its_clusters_with_outer_waters": [{"hydrogen_bonds_given_to_the_outer_waters": 7, "hydrogen_bonds_taken_from_them": 3, "ωB97M-V_charge_on_them_e": 0.47, "B3LYP-D4_bonds_to_the_centre_Å": {"OH": [1.969, 1.974, 1.976, 1.987], "H₂O": [2.131, 2.133]}, "ωB97M-V_chemical_potential_less_that_with_no_outer_waters_kJ_per_mol": -33.3}, {"hydrogen_bonds_given_to_the_outer_waters": 8, "hydrogen_bonds_taken_from_them": 3, "ωB97M-V_charge_on_them_e": 0.48, "B3LYP-D4_bonds_to_the_centre_Å": {"OH": [1.963, 1.973, 1.974, 1.979], "H₂O": [2.144, 2.155]}, "ωB97M-V_chemical_potential_less_that_with_no_outer_waters_kJ_per_mol": -41.4}, {"hydrogen_bonds_given_to_the_outer_waters": 8, "hydrogen_bonds_taken_from_them": 5, "ωB97M-V_charge_on_them_e": 0.44, "B3LYP-D4_bonds_to_the_centre_Å": {"OH": [1.963, 1.983, 1.992, 1.994], "H₂O": [2.109, 2.126]}, "ωB97M-V_chemical_potential_less_that_with_no_outer_waters_kJ_per_mol": -33.8}], "the_first_cluster's_B3LYP-D4_atoms_Å": "Sb 0.000 0.000 0.000; O 1.081 0.678 1.523; O -0.816 -0.908 -1.545; O 0.740 1.340 -1.247; O 1.673 -1.265 -0.387; O -0.530 -1.617 1.282; O -1.631 1.013 0.468; H 0.513 0.891 2.307; H -1.701 -1.304 -1.310; H 1.350 1.937 -0.783; H 2.224 -1.399 0.435; H 1.436 -2.202 -0.745; H -1.100 -1.412 2.095; H -0.819 -2.492 0.859; H -2.391 0.418 0.704; O -1.136 -3.867 0.122; H -0.311 -3.948 -0.421; H -1.157 -4.641 0.705; O 3.650 -4.579 -1.062; H 3.720 -5.359 -0.490; H 4.111 -3.855 -0.570; O 4.884 -2.452 0.188; H 4.325 -1.986 0.842; H 5.707 -2.658 0.658; O -0.507 1.276 3.712; H -0.106 1.602 4.532; H -1.091 1.999 3.375; O 2.989 -1.226 1.946; H 2.660 -1.885 2.577; H 2.375 -0.454 2.029; O -3.151 -2.092 -0.840; H -3.443 -1.559 -0.069; H -2.666 -2.851 -0.461; O 1.151 -3.596 -1.319; H 2.035 -4.051 -1.290; H 0.951 -3.355 -2.256; O -2.197 2.870 2.302; H -1.910 2.297 1.542; H -1.972 3.780 2.055; O -4.835 1.981 2.113; H -5.268 1.992 2.980; H -3.956 2.402 2.258; O -1.928 -0.992 3.383; H -1.442 -0.177 3.673; H -1.901 -1.616 4.125; O 0.351 -2.312 -3.569; H -0.103 -1.742 -2.899; H -0.360 -2.675 -4.118; O -3.771 -0.452 1.364; H -3.287 -0.716 2.175; H -4.278 0.356 1.622"}, {"species": "[Sb(OH)₂(H₂O)₂]⁺", "spin": "singlet", "coordination_number": 4, "shape": "seesaw", "opposite_each_other": ["H₂O and H₂O"], "bonds_to_the_centre": [{"donor": "OH", "B3LYP-D4_lengths_Å": [1.996, 1.998], "ωB97M-V_bond_orders": [0.75, 0.74]}, {"donor": "H₂O", "B3LYP-D4_lengths_Å": [2.35, 2.394], "ωB97M-V_bond_orders": [0.3, 0.27]}], "ωB97M-V_charges_e": {"Sb": 1.69, "OH, on average": -0.52, "H₂O, on average": 0.17}, "most_positive_proton": {"on": "O", "ωB97M-V_charge_e": 0.442, "B3LYP-D4_bond_length_Å": 0.974}, "ωB97M-V_levels_eV": {"highest filled": -10.579, "lowest empty": 0.664}, "ωB97M-V_dipole_D": 2.97, "ωB97M-V_SMD_solvation_energy_kJ_per_mol": -344.0, "CCSD_T1_diagnostic": 0.0142, "B3LYP-D4_zero_point_energy_kJ_per_mol": 193.8, "symmetry_number": 2, "searched": {"relaxations by the learned potential": 264, "constitutions ranked by DFT": 8, "forms that DFT began to relax": 9}, "other_forms": [{"form": "[Sb(OH)₂(H₂O)]⁺", "spin": "singlet", "shape": "trigonal pyramidal", "donors": {"OH": 2, "H₂O": 1}, "free_energy_above_it_with_no_outer_waters_kJ_per_mol": {"ωB97M-V": 11.9, "PBE0-D3(BJ)": 12.2, "r²SCAN-D4": 16.0, "LC-ωPBE-D3(BJ)": 9.8}}], "B3LYP-D4_harmonic_wavenumbers_cm⁻¹": "65i 28 84 102 140 170 185 198 207 225 269 478 495 541 572 607 635 861 879 1567 1573 3710 3717 3744 3768 3789 3794", "B3LYP-D4_atoms_Å": "Sb 0.000 0.000 0.000; O -0.096 1.285 1.524; O 1.821 -1.064 1.035; O -1.314 1.600 -1.202; O 1.545 0.874 -0.917; H 1.248 1.545 -1.554; H 0.612 1.952 1.487; H 1.554 -1.622 1.788; H -1.700 2.267 -0.605; H -2.069 1.194 -1.664; H 2.493 -0.450 1.384", "forms_compared_with_outer_waters": {"about": "Each is from its own search, and as DFT left it. Their free energies are by ωB97M-V and the learned potential's vibrations, and are unsure by about 10 kJ/mol. ", "forms": [{"form": "[Sb(OH)₂(H₂O)₂]⁺", "spin": "singlet", "shape": "seesaw", "donors": {"OH": 2, "H₂O": 2}, "free_energy_kJ_per_mol": 0}, {"form": "[Sb(OH)₂(H₂O)₃]⁺", "spin": "singlet", "shape": "square pyramidal", "donors": {"OH": 2, "H₂O": 3}, "free_energy_kJ_per_mol": 14}]}, "its_clusters_with_outer_waters": [{"hydrogen_bonds_given_to_the_outer_waters": 6, "hydrogen_bonds_taken_from_them": 3, "ωB97M-V_charge_on_them_e": 0.26, "B3LYP-D4_bonds_to_the_centre_Å": {"OH": [1.986, 2.02], "H₂O": [2.309, 2.358]}, "ωB97M-V_chemical_potential_less_that_with_no_outer_waters_kJ_per_mol": -13.4}, {"hydrogen_bonds_given_to_the_outer_waters": 6, "hydrogen_bonds_taken_from_them": 3, "ωB97M-V_charge_on_them_e": 0.29, "B3LYP-D4_bonds_to_the_centre_Å": {"OH": [1.989, 2.001], "H₂O": [2.315, 2.375]}, "ωB97M-V_chemical_potential_less_that_with_no_outer_waters_kJ_per_mol": -8.8}], "the_first_cluster's_B3LYP-D4_atoms_Å": "Sb 0.000 0.000 0.000; O 0.561 1.876 0.498; O 1.968 -0.785 0.918; O -1.624 1.006 -1.383; O 1.062 -0.161 -1.670; H 1.180 0.680 -2.182; H 1.438 2.141 0.112; H 2.056 -0.557 1.891; H -1.572 1.993 -1.293; H -1.482 0.808 -2.357; H 2.779 -0.433 0.457; O -0.542 3.343 -4.284; H -0.400 3.768 -5.145; H -1.079 3.973 -3.776; O 2.069 -0.123 3.498; H 1.620 0.762 3.483; H 2.966 0.049 3.823; O 4.078 0.214 -0.448; H 4.923 0.261 0.024; H 3.771 1.151 -0.550; O 4.229 -0.986 -2.999; H 3.469 -1.610 -2.983; H 4.210 -0.556 -2.114; O 0.685 2.200 3.195; H 0.638 2.157 2.205; H 1.165 3.018 3.393; O 2.870 2.618 -0.752; H 2.475 2.591 -1.664; H 3.259 3.497 -0.638; O -1.150 3.606 -0.733; H -0.457 3.126 -0.214; H -0.661 4.100 -1.409; O 1.775 -2.335 -3.008; H 1.445 -1.599 -2.422; H 1.518 -3.163 -2.577; O -1.353 0.660 -4.023; H -1.121 1.589 -4.234; H -0.601 0.126 -4.378; O 3.115 0.680 -4.833; H 3.618 0.102 -4.198; H 3.761 1.008 -5.477; O 0.732 -0.815 -5.130; H 1.530 -0.245 -5.170; H 0.990 -1.505 -4.482; O 1.645 2.119 -3.060; H 2.188 1.726 -3.785; H 0.905 2.604 -3.487"}], "run_times": ["a search by a learned potential (OrbMol-v2, with a cheap continuum), with single points by B3LYP-D4 in C-PCM water in PySCF, 3 runs (3 to 15 atoms): 18 to 110 s each on 8 vCPUs (AMD EPYC).", "relaxation of the likeliest forms by B3LYP-D4 in C-PCM water, in PySCF, 2 runs (14 to 15 atoms): 238 to 314 s each on 8 vCPUs (AMD EPYC).", "a search by a learned potential (OrbMol-v2, with a cheap continuum), with single points and forces by B3LYP-D4 in C-PCM water in PySCF, 2 runs (15 to 17 atoms): 106 to 113 s each on 8 vCPUs (AMD EPYC, Intel Xeon).", "relaxation of the likeliest forms by B3LYP-D4 in C-PCM water, in PySCF, 2 runs (3 to 11 atoms): 17 to 228 s each on 4 vCPUs (AMD EPYC, Intel Xeon).", "vibrations by B3LYP-D4 in C-PCM water, in PySCF, 4 runs (2 to 11 atoms): 5 to 158 s each on 4 vCPUs (AMD EPYC).", "def2-TZVPD single points in PySCF, in four functionals in SMD water, and in ωB97M-V also in C-PCM and a vacuum, 10 runs (2 to 15 atoms): 5 to 253 s each on 4 vCPUs (AMD EPYC).", "vibrations by B3LYP-D4 in C-PCM water, in PySCF (15 atoms): 170 s on 16 vCPUs (Intel Xeon).", "a search of outer waters by a learned potential (OrbMol-v2, with a cheap continuum), 7 runs (47 to 51 atoms): 511 to 1,120 s each on 32 vCPUs (AMD EPYC, Intel Xeon).", "relaxation with outer waters by B3LYP-D4 in C-PCM water, in PySCF, 7 runs (47 to 51 atoms): 482 to 794 s each on 16 vCPUs (AMD EPYC, Intel Xeon).", "vibrations with outer waters by B3LYP-D4 in C-PCM water, in PySCF, 10 runs (47 to 51 atoms): 1,184 to 1,794 s each on 32 vCPUs (AMD EPYC, Intel Xeon).", "def2-TZVPD single points in PySCF, in three functionals in SMD water, 7 runs (47 to 51 atoms): 654 to 1,065 s each on 16 vCPUs (AMD EPYC, Intel Xeon).", "a search for forms with more bound waters by a learned potential (OrbMol-v2, with a cheap continuum), with single points by B3LYP-D4 in C-PCM water in PySCF (14 atoms): 24 s on 8 vCPUs (Intel Xeon).", "relaxation by B3LYP-D4 in C-PCM water, in PySCF (2 atoms): 17 s on 4 vCPUs (AMD EPYC)."]}